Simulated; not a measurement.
{"material": "amorphous As₄₄Se₅₆", "family": "infrared chalcogenide glasses", "design": {"base": "As", "second": "Se", "second_percent": 56, "third": null, "third_percent": 0, "fourth": null, "fourth_percent": 0}, "nominal_atomic_percent": {"As": 44.0, "Se": 56.0}, "method": "One cell of this glass, which learned potentials quenched from the melt and DFT then relaxed. One cell's values scatter about the glass's. The melts were cooled under a load, which was chosen to bring six trial glasses near their measured densities. So fast a quench leaves more disorder than a real glass has, and the composition may really crystallise or unmix. VASP then calculated the cells in r²SCAN+rVV10 at one k-point, without spin. A cell counts as relaxed if no force is over 0.15 eV/Å. A learned potential proposes how the ions follow a strain or a field, and directions in which it slides are pinned. That can leave one cell's modulus a fifth too high. The moduli are Voigt's averages, an upper bound. Neighbours are counted within 0.4 Å of the sum of their covalent radii but not across four-membered rings, and their means are over the atoms. The mean bond length averages each kind of bond's median. The formation energy is from the elements' crystals and molecules, whose runs had their own cutoff and k-meshes, with no correction. The electrons' responses are plain r²SCAN's. The spectrum is of independent electrons on a finer mesh, with the empty bands raised by HSE06's shift. Tauc's line is fitted where α is 100,000 to 400,000 per cm. The index is at 1550 nm, from that spectrum alone. The index leaves out the defects' absorption, below the Tauc gap or under 0.25 eV in r²SCAN. A nearly gapless cell's index can be a fifth from the others'.", "check_against_measurements": {"summary": "Against measurements on chalcogenide films and glasses, this method's mean error, and its root-mean-square error in a change, were: density 3% low and 4% (32 cases, and 1 with no value); Young's modulus 14% low and 20% (32 cases); index 7% high and 11% (18 cases); dielectric constant κ 4% high and 24% (8 cases, and 2 with no value); Tauc gap 22% low and 29% (27 cases). Over amorphous materials of all sorts, they were 1% high and 2% for 50 bond lengths, and 1% high and 13% for 53 coordination numbers. Between like materials the Tauc gap did no better than predicting no change. There were too few cases to judge dielectric constant κ. No formation energy or thermal conductivity was compared.", "properties": {"density": {"bar": "met", "least_change_taken_as_resolved": "10%"}, "Young's modulus": {"bar": "missed, with an error in a change of 20%, against a bar of 13% and 44% for predicting no change", "least_change_taken_as_resolved": "22%"}, "refractive index": {"bar": "missed, with an error in a change of 11%, against a bar of 3.5% and 22% for predicting no change", "least_change_taken_as_resolved": "13%"}, "mean bond length": {"bar": "missed, with an error in a change of 2.7% among films, against a bar of 2% and 22% for predicting no change", "least_change_taken_as_resolved": "4%"}, "mean coordination number": {"bar": "missed, with an error in a change of 13% (15% among films), against a bar of 10% and 69% for predicting no change", "least_change_taken_as_resolved": "17%"}}, "failed": {"Tauc gap, between like materials": "an error in a change of 29%, against a bar of 9% and 24% for predicting no change"}}, "atoms_in_the_cell": {"As": 44, "Se": 56}, "density_g_per_cm3": 4.47, "youngs_modulus_gpa": 15.222, "mean_coordination": 2.44, "mean_bond_length_angstrom": 2.431, "formation_energy_ev_per_atom": -0.038, "static_dielectric_constant": 10.781, "refractive_index": 2.891, "tauc_gap_ev": 1.488, "bulk_modulus_gpa": 13.991, "shear_modulus_gpa": 5.772, "electronic_dielectric_constant": 7.904, "hse06_gap_between_levels_at_gamma_ev": 1.633, "failures": [], "structure_from_the_learned_potential": {"cubic_cell_side_angstrom": 14.265, "positions_angstrom": {"As": [[7.653, 14.175, 12.725], [9.296, 9.848, 0.488], [14.203, 10.388, 0.199], [6.119, 3.821, 2.837], [7.042, 10.794, 11.679], [5.348, 0.544, 2.91], [12.235, 11.409, 1.385], [1.571, 4.893, 6.668], [12.073, 2.475, 1.374], [3.696, 6.935, 12.122], [13.096, 0.38, 8.82], [11.096, 10.572, 10.028], [9.843, 5.651, 9.911], [9.34, 3.52, 12.672], [2.354, 4.931, 4.346], [2.922, 8.442, 6.058], [12.91, 11.01, 5.186], [1.262, 8.993, 11.322], [7.873, 6.38, 0.99], [5.041, 8.936, 9.538], [6.464, 13.162, 9.304], [9.402, 5.153, 6.261], [6.065, 12.555, 2.029], [7.212, 3.132, 13.857], [11.208, 8.035, 5.58], [8.457, 1.925, 5.166], [11.433, 8.073, 12.479], [1.264, 13.369, 6.764], [12.44, 5.845, 12.9], [13.975, 11.334, 9.051], [4.354, 1.317, 10.949], [0.913, 3.307, 12.297], [0.549, 4.376, 0.321], [5.934, 10.217, 6.227], [8.04, 8.856, 3.781], [3.815, 2.537, 0.066], [5.207, 0.575, 6.514], [13.345, 12.541, 3.251], [13.486, 3.345, 4.249], [4.19, 13.537, 4.696], [2.472, 3.772, 9.592], [12.077, 3.365, 10.506], [10.649, 0.415, 1.671], [2.328, 12.302, 1.57]], "Se": [[5.112, 7.887, 7.294], [6.281, 5.332, 13.746], [8.8, 12.454, 11.45], [13.335, 5.408, 10.697], [2.081, 0.448, 4.931], [1.175, 12.315, 13.71], [3.184, 9.225, 12.757], [5.222, 12.334, 11.212], [13.129, 8.798, 4.264], [1.15, 7.215, 7.07], [7.301, 9.906, 9.434], [0.958, 11.113, 5.894], [11.307, 3.742, 3.29], [11.774, 5.787, 6.419], [12.047, 13.441, 0.134], [8.209, 3.111, 1.805], [2.565, 1.367, 9.305], [13.2, 1.969, 12.138], [0.217, 6.666, 13.855], [7.942, 12.999, 0.586], [4.412, 11.957, 0.402], [1.968, 1.406, 13.301], [12.769, 9.233, 8.836], [4.515, 12.979, 7.907], [5.118, 9.961, 4.115], [1.893, 10.778, 9.814], [8.307, 9.756, 5.985], [1.391, 10.062, 2.086], [3.259, 1.125, 1.937], [12.813, 11.814, 11.164], [8.463, 6.452, 8.12], [10.966, 8.072, 0.596], [2.893, 4.68, 0.696], [11.332, 13.79, 3.774], [9.792, 1.144, 12.718], [6.411, 1.286, 9.669], [10.688, 14.248, 8.932], [3.719, 4.516, 7.63], [6.459, 6.214, 2.954], [0.166, 5.436, 3.473], [9.859, 7.182, 3.81], [14.093, 1.781, 2.476], [10.665, 12.073, 8.108], [3.426, 7.071, 4.173], [9.287, 10.639, 2.77], [7.176, 8.609, 0.45], [8.259, 3.958, 10.58], [13.191, 2.767, 8.467], [2.315, 7.125, 10.148], [9.295, 7.221, 11.709], [6.542, 3.412, 5.19], [5.8, 7.159, 10.927], [7.475, 14.121, 6.045], [4.41, 3.744, 11.061], [9.548, 2.855, 7.118], [13.363, 0.067, 6.439]]}}, "structure_relaxed_by_dft": {"cubic_cell_side_angstrom": 14.207, "positions_angstrom": {"As": [[7.609, 14.018, 12.698], [9.413, 9.818, 0.578], [14.08, 10.243, 0.266], [6.058, 3.729, 2.739], [6.969, 10.639, 11.664], [5.281, 0.501, 2.942], [12.145, 11.347, 1.46], [1.673, 4.756, 6.694], [11.976, 2.45, 1.304], [3.494, 6.863, 11.933], [12.935, 0.527, 8.753], [11.232, 10.588, 10.197], [9.882, 5.673, 9.779], [9.317, 3.427, 12.565], [2.292, 4.683, 4.296], [2.687, 8.314, 5.773], [12.747, 10.989, 5.244], [1.406, 9.456, 11.517], [7.941, 6.296, 0.918], [4.877, 8.894, 9.411], [6.503, 12.998, 9.273], [9.326, 5.048, 6.179], [6.095, 12.404, 2.161], [7.095, 3.125, 13.609], [11.093, 8.008, 5.625], [8.425, 1.8, 5.07], [11.468, 8.093, 12.537], [1.165, 13.416, 6.763], [12.487, 5.883, 12.93], [14.055, 11.567, 9.149], [4.469, 1.274, 10.709], [1.066, 3.336, 12.182], [0.638, 4.276, 0.329], [5.605, 10.348, 5.993], [7.882, 8.894, 3.774], [3.874, 2.393, 0.111], [5.217, 0.64, 6.557], [13.204, 12.539, 3.332], [13.196, 3.423, 4.273], [4.134, 13.51, 4.795], [2.787, 4.029, 9.564], [12.039, 3.395, 10.617], [10.527, 0.386, 1.601], [2.404, 11.932, 1.744]], "Se": [[4.984, 8.093, 7.044], [6.356, 5.398, 13.527], [8.764, 12.292, 11.424], [13.365, 5.404, 10.725], [2.019, 0.476, 4.893], [1.266, 12.119, 13.818], [3.442, 9.146, 12.779], [5.258, 12.301, 11.256], [12.945, 8.802, 4.254], [1.011, 7.053, 6.878], [7.157, 9.786, 9.373], [0.858, 11.104, 5.991], [11.119, 3.838, 3.138], [11.698, 5.698, 6.306], [12.08, 13.383, 0.179], [8.073, 2.965, 1.625], [2.692, 1.657, 9.098], [13.321, 1.927, 12.04], [0.325, 6.621, 13.941], [7.908, 12.795, 0.591], [4.492, 11.735, 0.538], [2.088, 1.363, 13.12], [13.004, 9.36, 9.026], [4.431, 13.071, 8.027], [4.836, 9.83, 3.878], [2.053, 11.186, 9.922], [8.015, 9.915, 5.936], [1.391, 9.703, 2.071], [3.2, 0.894, 1.876], [12.813, 12.044, 11.254], [8.402, 6.391, 8.02], [10.967, 7.949, 0.702], [2.987, 4.577, 0.704], [11.121, 13.728, 3.761], [9.785, 1.065, 12.623], [6.642, 1.196, 9.623], [10.54, 14.182, 8.898], [3.899, 4.772, 7.499], [6.431, 6.134, 2.807], [0.169, 5.411, 3.461], [9.629, 7.167, 3.926], [13.873, 1.766, 2.598], [10.697, 11.984, 8.194], [3.425, 6.791, 4.09], [9.305, 10.596, 2.862], [7.283, 8.57, 0.453], [8.344, 3.922, 10.422], [12.883, 2.902, 8.413], [1.94, 7.479, 10.194], [9.37, 7.146, 11.675], [6.577, 3.362, 5.085], [5.499, 6.884, 10.529], [7.401, 13.949, 5.943], [4.676, 3.673, 11.047], [9.473, 2.744, 7.038], [13.218, 0.179, 6.382]]}}, "run_times": ["melt and quench on a learned NEP in LAMMPS, and an anneal on PET-MAD-S 1.6, 6 runs (100 atoms): 860 to 1,856 s each on 4 vCPUs (AMD EPYC).", "r²SCAN+rVV10 relaxation in VASP, 6 runs (100 atoms): 531 to 1,775 s each on 16 vCPUs (AMD EPYC, Intel Xeon).", "r²SCAN response to a field in VASP, with no result: 99 s on 16 vCPUs (AMD EPYC).", "r²SCAN+rVV10 elastic constants in VASP, 6 runs (100 atoms): 519 to 1,074 s each on 16 vCPUs (AMD EPYC, Intel Xeon).", "HSE06 levels in VASP, 4 runs (100 atoms): 173 to 224 s each on 16 vCPUs (AMD EPYC, Intel Xeon).", "r²SCAN optical spectrum in VASP, 4 runs (100 atoms): 386 to 587 s each on 16 vCPUs (AMD EPYC, Intel Xeon).", "r²SCAN response to a field in VASP, 3 runs (100 atoms): 964 to 2,015 s each on 16 vCPUs (AMD EPYC, Intel Xeon).", "r²SCAN+rVV10 force constants in VASP, 3 runs (100 atoms): 445 to 616 s each on 16 vCPUs (AMD EPYC)."]}